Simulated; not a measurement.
{"formula": "ZrRhSb", "space_group": "F-43m", "property": "relaxed structure and formation energy", "method": {"name": "r²SCAN", "program": "dft", "known_error": "On compounds other than oxides and halides in our tests, it missed measured formation enthalpies by 0.06 eV per atom and volumes by 1.6% on average. Its competing phases and elements may have used one too. Put on one zero, their energies agreed within 0.13 meV per atom in nine of ten, but about one magnetic run in fifty ended in another state."}, "notes": ["A learned potential took the relaxation's first steps, and DFT finished it. No distortion of lower symmetry was looked for, except any that an order of spins or orbitals brings, so the crystal may be unstable against one.", "The values with spin–orbit coupling rest on a further run, with no atom moved. All the others leave it out.", "The hull is built from a list of measured and predicted phases of these elements, in the same method. Most of those were relaxed by a learned potential and then loosely by DFT, which in a few left the potential's cell as it was.", "In our tests the cohesive energies of 22 transition metals missed by 0.4 eV per atom on average, and a compound carries its elements' errors in proportion.", "The formation energy is relative to ω-Zr (lower in r²SCAN than its usual form), fcc Rh and rhombohedral Sb.", "Our list of phases has no other structure of this formula, so none was compared.", "The relaxed crystal is itself among the listed phases, one from the Materials Project.", "The gap in r²SCAN is typically 20 to 30% too narrow, by our tests."], "structure": {"cell": {"a": 6.296}, "sites": [["Zr", "4a", 0, 0, 0], ["Rh", "4c", 0.25, 0.25, 0.25], ["Sb", "4b", 0.5, 0.5, 0.5]], "relaxed_in": "r²SCAN", "before_relaxation": {"source": "a calculated one from the Materials Project", "space_group": "F-43m", "cell": {"a": 6.299}, "sites": [["Zr", "4a", 0, 0, 0], ["Rh", "4c", 0.25, 0.25, 0.25], ["Sb", "4b", 0.5, 0.5, 0.5]]}}, "values": {"formation_energy_eV_per_atom": -1.138, "energy_above_hull_meV_per_atom": 0, "cohesive_energy_eV_per_atom": 5.7, "band_gap_eV": 1.3, "gap_is_direct": false, "least_direct_gap_eV": 2.19, "density_g_per_cm3": 8.41, "volume_Å3_per_atom": 20.8, "magnetic_order": "none", "formation_energy_with_spin_orbit_eV_per_atom": -1.134, "band_gap_with_spin_orbit_eV": 1.25, "least_direct_gap_with_spin_orbit_eV": 2.15, "dimensions_of_bonding": 3, "is_polar": false, "nearest_neighbours_Å": {"Rh–Sb": 2.73, "Zr–Rh": 2.73}, "neighbours": {"Zr": "4 Rh at 2.73 Å and 6 Sb at 3.15 Å", "Rh": "4 Zr at 2.73 Å and 4 Sb at 2.73 Å", "Sb": "4 Rh at 2.73 Å and 6 Zr at 3.15 Å"}, "lowest_mixture_of_other_formulas": [{"formula": "Zr2Rh5Sb", "space_group": "Pbam", "share_of_atoms": 0.485, "formation_energy_eV_per_atom": -0.889, "structure_is_by_analogy": true}, {"formula": "ZrSb", "space_group": "Cmcm", "share_of_atoms": 0.424, "formation_energy_eV_per_atom": -0.814, "structure_is_from": "the Materials Project"}, {"formula": "RhSb2", "space_group": "P2_1/c", "share_of_atoms": 0.091, "formation_energy_eV_per_atom": -0.505, "structure_is_from": "the Materials Project"}], "energy_above_that_mixture_meV_per_atom": -315}, "notes_on_the_results": {"notes": ["No moments survive from a start with parallel spins.", "The band gap is indirect, from Γ to X. The least direct gap lies at a point near k = (0.22, 0.07, 0). Here k is in the reciprocal axes of the conventional cell."]}, "run_times": {"relaxation_and_ground_state": ["r²SCAN single point, 3 runs (3 atoms): from 5 s (5×5×5 k-mesh) to 7 s (5×5×5 k-mesh, spin-polarised) on 4 vCPUs (AMD EPYC), summing to 18 s.", "r²SCAN relaxation (3 atoms, 5×5×5 k-mesh, 3 steps): 6 s on 4 vCPUs (AMD EPYC).", "r²SCAN single point with band energies, 3 runs (3 atoms, 5×5×5 k-mesh): from 5 s (bands at 17 k-points) to 6 s (bands at 48 k-points) on 4 vCPUs (AMD EPYC), summing to 16 s.", "r²SCAN+SOC single point with band energies (3 atoms, 5×5×5 k-mesh, bands at 9 k-points): 6 s on 4 vCPUs (AMD EPYC).", "Together these used 3.1 vCPU-minutes."]}}